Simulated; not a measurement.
{"formula": "Fe2BP3O12", "space_group": "P6_3/m", "property": "relaxed structure and ground state", "method": {"name": "optB88-vdW", "program": "VASP 6.6.1", "in_general": "The crystal is relaxed with density functional theory in VASP, a plane-wave PAW code, using optB88-vdW, a nonlocal van der Waals functional, with spin. DFT starts from a learned potential's guess (PET-MAD or PET-OMat) where that lies near the starting structure, and from the starting structure too where the guess goes far. A few collinear magnetic orders are tried wherever a moment survives, and the relaxation keeps the starting symmetry unless such an order lowers it. All this is at 0 K, for perfectly ordered crystals, without zero-point energy, spin–orbit coupling or a Hubbard U. VASP gives the energies, forces and stresses, and our own optimiser moves the atoms and the cell, with the stress corrected for the finite cutoff.", "caveats": ["This functional's exchange is a GGA's, which makes a magnetic insulator's gap far too narrow, or closes it. In our test rev-vdW-DF2 gave NiCl₂ 1.0 eV, where HSE06 gave 4.2."]}, "notes": ["This functional's exchange is a GGA's, which makes a magnetic insulator's gap far too narrow, or closes it. In our test rev-vdW-DF2 gave NiCl₂ 1.0 eV, where HSE06 gave 4.2."], "values": {"volume_Å3_per_atom": 11.61, "density_g_per_cm3": 3.24, "formation_energy_eV_per_atom": -2.11, "band_gap_eV": 1.28, "least_direct_gap_eV": 1.31, "magnetic_order": "antiferromagnetic", "net_spin_moment_μB_per_formula_unit": 0.0, "largest_atomic_spin_moment_μB": 3.75}, "structure": {"cell": {"a": 8.038, "c": 7.47}, "sites": [["Fe", "4f", "1/3", "2/3", 0.0466], ["B", "2a", 0, 0, 0.25], ["P", "6h", 0.3596, 0.0453, 0.25], ["O", "6h", 0.0629, 0.1925, 0.25], ["O", "6h", 0.1218, 0.5242, 0.25], ["O", "12i", 0.1664, 0.7354, 0.5797]], "relaxed_in": "optB88-vdW", "starting_structure": "a measured one from the Crystallography Open Database", "before_relaxation": {"space_group": "P6_3/m", "cell": {"a": 8.031, "c": 7.409}, "sites": [["Fe", "4f", "1/3", "2/3", 0.0481], ["B", "2a", 0, 0, 0.25], ["P", "6h", 0.3604, 0.045, 0.25], ["O", "6h", 0.0571, 0.1904, 0.25], ["O", "6h", 0.1263, 0.5214, 0.25], ["O", "12i", 0.1624, 0.7282, 0.5797]]}}, "measured": ["Measured at an unlisted temperature: a = 8.031 Å and c = 7.409 Å (Zhang et al., Journal of Solid State Chemistry, 2010; COD 1563586). The relaxed volume is 1.0% larger. In the measured cell, the relaxed fractional coordinates put every atom within 0.06 Å of its measured place."], "notes_on_the_results": {"notes": ["Relaxed Fe₂BP₃O₁₂: space group P6_3/m, 36 atoms in the primitive cell, 11.61 Å³ per atom, 3.24 g/cm³", "Neighbours: Fe has 6 O (3 at 1.93 and 3 at 2.14 Å) [FeO₆ octahedron, uneven bonds, angles 75 to 98°]. B has 3 O at 1.37 Å. P has 4 O (2 at 1.53, 1 at 1.54 and 1 at 1.60 Å). O1 has 1 B at 1.37 Å and 1 P at 1.60 Å (B–O–P 133°). O2 has 1 P at 1.54 Å and 2 Fe at 2.14 Å. O3 has 1 P at 1.53 Å and 1 Fe at 1.93 Å (P–O–Fe 141°). The shortest Fe–Fe distance is 3.04 Å.", "Formation energy: −2.110 eV per atom, from ferromagnetic bcc Fe (space group Im-3m), α-rhombohedral B (space group R-3m), black P (space group Cmce; measured enthalpies usually start from red P or else from white P, which lies higher) and O₂ molecules.", "Magnetism: antiferromagnetic, with no net moment. Spins are opposed in all of the Fe–Fe pairs at 3.04 Å. The spins form alternating (111) layers, 1.8 Å apart. The moments within atomic spheres, whose radii are about 0.4 of each atom's shortest bond and so grow with it, are Fe ±3.75, O3 ±0.11 μB.", "This is the lowest state found from ten collinear starts. On the structure relaxed from parallel spins, rougher runs with fewer k-points give the states these energies in meV per Fe, by the share of Fe–Fe pairs that are opposed: this order (all at 3.04 Å and none at 4.70 Å), −44; all at 3.04 Å and 1/3 at 4.70 Å, −38; all at 3.04 Å and 2/3 at 4.70 Å, −31; none at 3.04 Å and all at 4.70 Å, −27; parallel, 0. With each relaxed and with the full k-points, this state lies 45 meV per Fe below parallel spins. The list leaves out further states, from −24 up.", "Band gap (optB88-vdW): 1.28 eV, indirect, from L to Γ. The least direct gap is 1.31 eV, at A."]}, "run_times": {"this_calculation": ["The learned potential PET-OMat, first guess at the structure, which DFT may not use (36 atoms): 12 s on 4 vCPUs (AMD EPYC).", "VASP, optB88-vdW single point, 14 runs: from 78 s (36 atoms, 3×3×3 k-mesh, light settings) to 19 min (72 atoms, 24 k-points, spin-polarised, light settings) on 32 vCPUs, summing to 1.8 h.", "The learned potential PET-OMat, finite-difference Hessian to precondition DFT's relaxation, 2 runs (36 atoms): 9 to 16 s each on 4 vCPUs (Intel Xeon).", "VASP, optB88-vdW relaxation, 2 runs (36 atoms, 3×3×3 k-mesh, spin-polarised): 9.4 min (3 steps) and 50 min (4 steps) on 32 vCPUs.", "VASP, optB88-vdW single point with band energies (36 atoms, 4×4×4 k-mesh, bands at 89 k-points, spin-polarised): 35 min on 32 vCPUs (AMD EPYC).", "Together these used 107 vCPU-hours."]}}